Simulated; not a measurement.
{"formula": "C8H8Br2CdN2S2", "space_group": "P-1", "property": "Bader charges", "method": {"name": "r²SCAN+rVV10, with Bader's analysis of the density", "program": "our DFT code", "known_error": "In our tests on over 100 crystals, our DFT code's and VASP's mean charges of an element differed by 0.01 e in the median, and by about 0.3 e at most, in perchlorates, where our DFT code's match a calculation with all the electrons."}, "notes": ["Sites are numbered by element in the order of the structure's list, and are given only where an element's atoms differ by 0.05 e or more.", "A Bader charge is not an oxidation state: in a salt it's usually smaller, and in an alloy it also counts how the atoms share the space.", "Our own script averages the atoms' charges, and gives any maximum of the density on a bond between two like atoms of a non-metal or metalloid to those atoms.", "The remaining notes are on the crystal's structure and ground state.", "The gap in r²SCAN+rVV10 is typically 20 to 30% too narrow, by our tests."], "structure": {"cell": {"a": 7.046, "b": 9.558, "c": 10.312, "alpha": 112.46, "beta": 105.51, "gamma": 93.35}, "sites": [["N", "2i", 0.2266, 0.3123, 0.2114], ["N", "2i", 0.2548, 0.1426, 0.9282], ["H", "2i", 0.0586, 0.5549, 0.3865], ["H", "2i", 0.2494, -0.0142, 0.5747], ["H", "2i", 0.2409, 0.5634, 0.5484], ["H", "2i", 0.2421, 0.8329, 1.0066], ["H", "2i", 0.2772, -0.0079, 0.2687], ["H", "2i", 0.1403, 0.149, 0.6523], ["H", "2i", 0.3132, 0.6172, 0.4187], ["H", "2i", 0.4021, 0.1664, 0.7047], ["Cd", "2i", 0.25, 0.409, 0.0267], ["C", "2i", 0.2102, 0.5375, 0.4315], ["C", "2i", 0.2304, 0.3766, 0.3499], ["C", "2i", 0.2447, 0.1598, 0.1687], ["C", "2i", 0.2627, 0.1069, 0.2767], ["C", "2i", 0.2487, 0.0704, 0.02], ["C", "2i", 0.2486, 0.9155, 0.9589], ["C", "2i", 0.2579, 0.0456, 0.7981], ["C", "2i", 0.2627, 0.0878, 0.6747], ["S", "2i", 0.2583, 0.2517, 0.4351], ["S", "2i", 0.256, 0.8605, 0.7834], ["Br", "2i", 0.1496, 0.6866, 0.1643], ["Br", "2i", 0.3445, 0.5103, 0.825]], "relaxed_in": "r²SCAN+rVV10", "starting_structure": "a measured one from the Crystallography Open Database"}, "values": {"mean_charges_e": {"N": -1.3, "H": 0.08, "Cd": 1.16, "C": 0.17, "S": 0.33, "Br": -0.63}, "charges_of_unlike_sites_e": {"H1": 0.07, "H2": 0.03, "H3": 0.05, "H4": 0.17, "H5": 0.14, "H6": 0.07, "H7": 0.07, "H8": 0.08, "C1": -0.01, "C2": 0.47, "C3": 0.49, "C4": -0.28, "C5": 0.49, "C6": -0.26, "C7": 0.45, "C8": -0.01}, "mean_basin_volumes_Å3": {"N": 14.0, "H": 6.6, "Cd": 16.9, "C": 9.7, "S": 24.1, "Br": 37.3}}, "ground_state": {"method": "r²SCAN+rVV10", "program": "our DFT code", "energy_above_hull_meV_per_atom": 222, "magnetic_order": "none"}, "run_times": {"this_property": ["Our DFT code, r²SCAN+rVV10 single point with Bader charges (46 atoms, 80 k-points): 41 s on 16 vCPUs (AMD EPYC)."]}}